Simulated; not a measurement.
{"formula": "Cu3SbSe4", "space_group": "I-42m", "property": "relaxed structure and ground state", "method": {"name": "vdW-DF2", "program": "VASP 6.6.1", "in_general": "The crystal is relaxed with density functional theory in VASP, a plane-wave PAW code, using vdW-DF2, a nonlocal van der Waals functional, with spin. DFT starts from a learned potential's guess (PET-MAD or PET-OMat) where that lies near the starting structure, and from the starting structure too where the guess goes far. A few collinear magnetic orders are tried wherever a moment survives, and the relaxation keeps the starting symmetry unless such an order lowers it. All this is at 0 K, for perfectly ordered crystals, without zero-point energy, spin–orbit coupling or a Hubbard U. VASP gives the energies, forces and stresses, and our own optimiser moves the atoms and the cell, with the stress corrected for the finite cutoff."}, "values": {"volume_Å3_per_atom": 25.99, "density_g_per_cm3": 5.02, "formation_energy_eV_per_atom": -0.216, "band_gap_eV": 0.0, "magnetic_order": "none"}, "structure": {"cell": {"a": 5.933, "c": 11.812}, "sites": [["Cu", "2a", 0, 0, 0], ["Cu", "4d", 0, 0.5, 0.25], ["Sb", "2b", 0, 0, 0.5], ["Se", "8i", 0.2325, 0.2325, 0.1339]], "relaxed_in": "vdW-DF2", "starting_structure": "a measured one from the Crystallography Open Database", "before_relaxation": {"space_group": "I-42m", "cell": {"a": 5.661, "c": 11.28}, "sites": [["Cu", "2a", 0, 0, 0], ["Cu", "4d", 0, 0.5, 0.25], ["Sb", "2b", 0, 0, 0.5], ["Se", "8i", 0.2421, 0.2421, 0.1313]]}}, "measured": ["Measured at an unlisted temperature: a = 5.661 Å and c = 11.280 Å (Zeitschrift für Kristallographie 209, 685, 1994; COD 8104120). The relaxed volume is 15.0% larger. In the measured cell, the relaxed fractional coordinates put every atom within 0.09 Å of its measured place."], "notes_on_the_results": {"notes": ["Relaxed Cu₃SbSe₄: space group I-42m, 8 atoms in the primitive cell, 25.99 Å³ per atom, 5.02 g/cm³", "Neighbours: Cu1 has 4 Se at 2.51 Å [CuSe₄ tetrahedron, angles 102 to 113°]. Cu2 has 4 Se at 2.51 Å [CuSe₄ tetrahedron, angles 107 to 114°]. Sb has 4 Se at 2.75 Å [SbSe₄ tetrahedron]. Se has 3 Cu at 2.51 Å and 1 Sb at 2.75 Å.", "Formation energy: −0.216 eV per atom, from fcc Cu (space group Fm-3m), rhombohedral Sb (space group R-3m) and trigonal Se (space group P3_121).", "Magnetism: no moments. No lower state came from starting with parallel spins.", "Band gap (vdW-DF2): none, so it is a metal. The density of states at the Fermi level, averaged over about 0.1 eV, is 0.52 per eV per atom."]}, "run_times": {"this_calculation": ["VASP, vdW-DF2 single point, 4 runs (8 atoms): from 31 s (147 k-points, light settings) to 93 s (147 k-points, spin-polarised, light settings) on 16 vCPUs, summing to 3.7 min.", "The learned potential PET-OMat, finite-difference Hessian to precondition DFT's relaxation (8 atoms): 7 s on 4 vCPUs (Intel Xeon).", "VASP, vdW-DF2 relaxation (8 atoms, 5×5×5 k-mesh, 4 steps): 2.1 min on 16 vCPUs (Intel Xeon).", "VASP, vdW-DF2 single point with band energies (8 atoms, 245 k-points, bands at 70 k-points): 1.7 min on 16 vCPUs (AMD EPYC).", "Together these used 2.0 vCPU-hours."]}}